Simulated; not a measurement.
{"formula": "Ba6In2O", "space_group": "Fm-3m", "property": "relaxed structure and formation energy", "method": {"name": "r²SCAN", "program": "dft", "known_error": "On alloys and other crystals with few anions or none in our tests, it missed measured formation enthalpies by 0.05 eV per atom and volumes by 1.5% on average. Its competing phases and elements may have used any of our builds. Put on one zero, their energies agreed within 0.13 meV per atom in nine of ten, but about one magnetic run in fifty ended in another state."}, "notes": ["A learned potential took the relaxation's first steps, and DFT finished it. No distortion of lower symmetry was looked for, except any that an order of spins or orbitals brings, so the crystal may be unstable against one.", "The hull is built from a list of measured and predicted phases of these elements, in the same method. Most of those were relaxed by a learned potential and then loosely by DFT, which in a few left the potential's cell as it was.", "The states at the Fermi level are averaged over about 0.1 eV.", "The formation energy is relative to bcc Ba, tetragonal In and O₂ molecules.", "r²SCAN can give a metal moments that are too large, or that the real one lacks, and can choose the wrong order."], "caution": "Some of these results are doubtful; see the notes after them.", "values": {"formation_energy_eV_per_atom": -0.877, "energy_above_hull_meV_per_atom": 57, "cohesive_energy_eV_per_atom": 3.08, "band_gap_eV": 0.0, "states_at_fermi_level_per_eV_per_atom": 1.02, "unenhanced_sommerfeld_coefficient_mJ_per_K2_per_mol_of_atoms": 2.39, "density_g_per_cm3": 5.01, "volume_Å3_per_atom": 39.39, "magnetic_order": "ferromagnetic", "kind_of_order_is_decided_in_this_method": false, "net_moment_μB_per_formula_unit": 0.46, "dimensions_of_bonding": 3, "is_polar": false, "nearest_neighbours_Å": {"Ba–O": 2.7, "Ba–In": 3.97}, "neighbours": {"Ba": "1 O at 2.70 Å, 4 Ba at 3.81 Å and 4 In at 3.97 Å", "In": "12 Ba at 3.97 Å [cuboctahedron]", "O": "6 Ba at 2.70 Å [OBa₆ octahedron]"}, "lowest_mixture_of_other_formulas": [{"formula": "Ba3InO", "space_group": "Pm-3m", "share_of_atoms": 0.556, "formation_energy_eV_per_atom": -1.4, "structure_is_from": "OQMD"}, {"formula": "Ba28In11", "space_group": "Imm2", "share_of_atoms": 0.394, "formation_energy_eV_per_atom": -0.395, "structure_is_by_analogy": true}, {"formula": "Ba", "share_of_atoms": 0.051}], "energy_above_that_mixture_meV_per_atom": 57}, "structure": {"cell": {"a": 11.235}, "sites": [["Ba", "24e", 0.24, 0, 0], ["In", "8c", 0.25, 0.25, 0.25], ["O", "4a", 0, 0, 0]], "relaxed_in": "r²SCAN", "before_relaxation": {"source": "a calculated one from the Alexandria database", "space_group": "Fm-3m", "cell": {"a": 11.344}, "sites": [["Ba", "24e", 0.2407, 0, 0], ["In", "8c", 0.25, 0.25, 0.25], ["O", "4a", 0, 0, 0]]}}, "notes_on_the_results": {"notes": ["Another structure of this formula, one from Alexandria in space group P2_1/c, lies 32 meV per atom below the crystal. That structure has a formation energy of −0.909 eV per atom and 40.1 Å³ per atom, and is listed with 18 atoms in its primitive cell. On its own mesh of k-points, that structure's gap is zero in r²SCAN (a full calculation may find another magnetic order).", "The magnetic order is undecided, since no order with opposed spins was tried."]}, "run_times": {"relaxation_and_ground_state": ["The learned potential PET-MAD, first guess at the structure, which DFT may not use (9 atoms): 12 s on 4 vCPUs (AMD EPYC).", "r²SCAN single point, 4 runs (9 atoms): from 8 s (5×5×5 k-mesh, light settings) to 14 s (5×5×5 k-mesh, spin-polarised, light settings) on 4 vCPUs (AMD EPYC), summing to 45 s.", "r²SCAN relaxation, 4 runs (9 atoms): from 8 s (7×7×7 k-mesh, 2 steps) to 20 s (7×7×7 k-mesh, spin-polarised, 2 steps) on 16 vCPUs (AMD EPYC), summing to 57 s.", "r²SCAN relaxation (9 atoms, 5×5×5 k-mesh, 5 steps): 15 s on 4 vCPUs (AMD EPYC).", "r²SCAN single point with band energies (9 atoms, 7×7×7 k-mesh, bands at 47 k-points, spin-polarised): 21 s on 16 vCPUs (AMD EPYC).", "Together these used 26 vCPU-minutes."]}}